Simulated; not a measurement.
{"formula": "Ba2BiCuO6", "space_group": "I4/mmm", "property": "electronic permittivity and Born charges", "method": {"name": "HSE06 perturbation theory, with the ions held, on the structure from r²SCAN", "program": "dft", "known_error": "In our tests of HSE06 on 19 crystals without moments, the electronic permittivity was typically 2% from the measured one, and at worst 35% too low."}, "notes": ["HSE06, or a U, can also open a gap in a crystal that is really a metal, and an insulator's response then doesn't apply to it.", "The indices and the reflectance, at normal incidence, hold well below the gap and above the vibrations, and the polarisability is by Clausius and Mossotti's relation. A single permittivity is a mean over directions, and the single index and the reflectance follow from the mean electronic permittivity. The principal indices are listed lowest first, and the birefringence is their spread.", "Tensors have x along a and y in the plane of a and b, and a Born tensor is that of the atom at its site's listed position, with a row for each direction of the field. An element's sites are numbered in the structure's order.", "The structure's stability wasn't tested in HSE06.", "The remaining notes are on the crystal's structure and ground state.", "The ground state's two gaps alone don't show whether spin–orbit coupling has inverted the bands."], "caution": "Some of these results are doubtful; see the notes after them.", "values": {"electronic_permittivity": 7.95, "refractive_index": 2.82, "principal_refractive_indices": [2.55, 2.944, 2.944], "birefringence": 0.395, "reflectance_below_the_gap": 0.227, "electronic_polarisability_Å3_per_formula_unit": 23.7, "electronic_permittivity_tensor": [[8.67, 0, 0], [0, 8.67, 0], [0, 0, 6.5]], "born_charges_e": [{"site": "Ba", "mean": 2.77, "tensor": [[2.74, 0, 0], [0, 2.74, 0], [0, 0, 2.85]]}, {"site": "Bi", "mean": 6.33, "tensor": [[8.56, 0, 0], [0, 8.56, 0], [0, 0, 1.86]]}, {"site": "Cu", "mean": 2.8, "tensor": [[3.63, 0, 0], [0, 3.63, 0], [0, 0, 1.15]]}, {"site": "O1", "mean": -1.95, "tensor": [[-2.27, 0, 0], [0, -2.27, 0], [0, 0, -1.3]]}, {"site": "O2", "mean": -2.7, "tensor": [[-3.28, -2.08, 0], [-2.08, -3.28, 0], [0, 0, -1.52]]}]}, "structure": {"cell": {"a": 5.698, "c": 8.749}, "sites": [["Ba", "4d", 0, 0.5, 0.25], ["Bi", "2a", 0, 0, 0], ["Cu", "2b", 0, 0, 0.5], ["O", "4e", 0, 0, 0.2316], ["O", "8h", 0.2666, 0.2666, 0]], "relaxed_in": "r²SCAN", "starting_structure": "a calculated one from the Alexandria database"}, "ground_state": {"method": "r²SCAN", "program": "dft", "energy_above_hull_meV_per_atom": 44, "magnetic_order": "none"}, "notes_on_the_results": {"notes": ["The crystal has no gap in r²SCAN, and a separate run found one of 0.86 eV in HSE06. Band gap in HSE06, with spin–orbit coupling: 0.88 eV, against 0.86 eV without it. With it the least direct gap is 1.54 eV.", "Where the gap without exact exchange is narrow or closed, as it is here, HSE06's electronic permittivity can be far off. In our test on PbS, as HSE06 relaxed it, it was 24% too low.", "The remaining notes are on the crystal's structure and ground state.", "The crystal's relaxation began in space group C2/m with 10 atoms in the primitive cell, and ended within 0.03 Å of the higher symmetry of space group I4/mmm.", "The ground state's bands, in r²SCAN, touch or overlap only slightly, and that functional can close a real gap."]}, "run_times": {"this_property": ["HSE06 single point (10 atoms, 60 k-points): 17 s on 16 vCPUs (Intel Xeon).", "HSE06 DFPT permittivity and Born charges with their ground state (10 atoms, 60 k-points, further k-points of its own for the field's response): 29 min on 16 vCPUs (Intel Xeon).", "Together these used 7.8 vCPU-hours."]}}